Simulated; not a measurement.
{"formula": "CrAsO4", "space_group": "Cmmm", "property": "Bader charges", "method": {"name": "r²SCAN+U (U = 1 eV on Cr), with Bader's analysis of the density", "program": "our DFT code", "known_error": "In our tests on over 100 crystals, our DFT code's and VASP's mean charges of an element differed by 0.01 e in the median, and by about 0.3 e at most, in perchlorates, where our DFT code's match a calculation with all the electrons."}, "notes": ["A Bader charge is not an oxidation state: in a salt it's usually smaller, and in an alloy it also counts how the atoms share the space.", "Our own script averages the atoms' charges, and gives any maximum of the density on a bond between two like atoms of a non-metal or metalloid to those atoms.", "The remaining notes are on the crystal's structure and ground state.", "In our tests on oxides, the gap in r²SCAN with a U missed measured ones by 0.5 eV on average, and was about as often too wide as too narrow.", "r²SCAN+U can choose the wrong magnetic order, or give one to a crystal that really has none."], "values": {"mean_charges_e": {"Cr": 1.94, "As": 2.89, "O": -1.21}, "mean_basin_volumes_Å3": {"Cr": 7.4, "As": 6.0, "O": 10.9}}, "structure": {"cell": {"a": 6.166, "b": 6.41, "c": 2.89}, "sites": [["Cr", "2a", 0, 0, 0], ["As", "2c", 0.5, 0, 0.5], ["O", "4h", 0.21, 0, 0.5], ["O", "4i", 0, 0.3134, 0]], "relaxed_in": "r²SCAN+U (U = 1 eV on Cr)", "starting_structure": "a calculated one from the Alexandria database"}, "ground_state": {"method": "r²SCAN+U", "program": "our DFT code", "energy_above_hull_meV_per_atom": 22, "magnetic_order": "antiferromagnetic"}, "notes_on_the_results": {"notes": ["The remaining notes are on the crystal's structure and ground state.", "The crystal lies 22 meV per atom above another structure of this formula, one from our own calculations in space group Pbcn."]}, "run_times": {"this_property": ["Our DFT code, r²SCAN+U single point with Bader charges (12 atoms, 360 k-points, spin-polarised): 58 s on 4 vCPUs (AMD EPYC)."]}}